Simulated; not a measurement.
{"material": "amorphous Ta₁O₁.₈₂N₀.₄₅ on 4H-SiC", "family": "amorphous insulators on GaN and silicon carbide", "design": {"channel": "4H-SiC", "host": "Ta", "guest": null, "share": 0.2, "nitrogen": 0.2}, "what": "one periodic stack of amorphous Ta₁O₁.₈₂N₀.₄₅ and 4H-SiC(0001), with two interfaces", "formula": "Ta29C120H24N15O62Si120", "method": "Quenched from the melt with the learned potential PET-MAD, and partly relaxed in r²SCAN with the channel's inner planes held. The barriers use this stack's line-up, HSE06 edges for the channel, and dielectric-dependent PBE0 edges for the vibrating glass. The channel is two mirrored halves, whose backs are capped with hydrogen and face each other across a gap.", "check_against_measurements": {"summary": "Barriers for holes were compared with 18 photoemission values from three groups, mostly of simple oxides on GaN. A change of insulator within one group's values was 0.63 eV off, against 1.03 eV for predicting no change, but among the metal oxides alone it was hardly better than predicting no change. Barriers for electrons failed the same check (1.6 eV off, no better than no change), and oxynitrides, the interface's own dipole and the other properties are unchecked.", "properties": {"barrier for holes": {"bar": "missed, with an error in a change of 0.63 eV, where 0.5 was allowed and predicting no change gives 1.03", "least_change_taken_as_resolved": "0.65 eV"}}, "failed": {"barrier for electrons": "an error in a change of 1.63 eV, against a bar of 0.50 and 1.60 for predicting no change"}}, "known_limit": "Against 12 measured cases on GaN and SiC, ten of this method's conduction edges were within about 0.8 eV, as often high as low. MgO's was about 3 eV too low, and that of an oxide of Al and Ti 1.5 eV too high. So a change in the barrier for electrons between insulators was no better than predicting none.", "caveats": ["By our own rule, a cell is partly crystallised if its cations' strongest Bragg peak is over half a perfect crystal's. Glassy ones have 0.15 to 0.4 of it, and some lie between.", "The hybrid's gaps of these glasses can miss those of real films by about 2 eV either way. Silica's is 9.9 eV against a measured 8.9 (Afanas'ev and Stesmans, 2000), and MgO's barriers on GaN are 2.3 eV for holes and 0.1 for electrons, against a measured 1.2 and 2.8 (Supardan and colleagues, 2019)."], "quench_ps": 13.8, "partly_crystallised": false, "strongest_bragg_peak_of_the_cations": 0.43, "barriers_ev": {"electrons": 0.159, "holes": 0.882}, "r2scan_gap_at_one_k_point_ev": 1.443, "largest_force_left_ev_angstrom": 0.226, "structure_from_learned_potential": {"lattice_angstrom": [[9.228, 5.328, 0.0], [-9.228, 5.328, 0.0], [0.0, 0.0, 45.473]], "sites_fractional": [["Si", 0.9959, 0.5011, 0.6024], ["Si", 0.1628, 0.833, 0.6026], ["Si", 0.0019, 0.0017, 0.6031], ["Si", 0.1646, 0.3371, 0.6027], ["Si", 0.3296, 0.6686, 0.6027], ["Si", 0.3313, 0.1719, 0.6026], ["Si", 0.4984, 0.5034, 0.6029], ["Si", 0.6651, 0.8373, 0.603], ["Si", 0.4994, 0.0016, 0.6019], ["Si", 0.6664, 0.3352, 0.6039], ["Si", 0.8329, 0.6699, 0.6027], ["Si", 0.836, 0.1765, 0.6046], ["C", 0.1641, 0.6681, 0.5889], ["C", 0.331, 0.0022, 0.5895], ["C", 0.1652, 0.1696, 0.5888], ["C", 0.3326, 0.5036, 0.5889], ["C", 0.498, 0.8347, 0.5891], ["C", 0.4998, 0.3369, 0.5891], ["C", 0.6654, 0.6699, 0.589], ["C", 0.8339, 0.0049, 0.5908], ["C", 0.6667, 0.1686, 0.589], ["C", 0.8303, 0.502, 0.589], ["C", 0.9988, 0.8347, 0.5883], ["C", 0.0, 0.3374, 0.5884], ["Si", 0.166, 0.6666, 0.5473], ["Si", 0.3327, 0.0006, 0.5475], ["Si", 0.1664, 0.1671, 0.5474], ["Si", 0.3332, 0.5006, 0.5474], ["Si", 0.4998, 0.8334, 0.5474], ["Si", 0.5002, 0.3341, 0.5475], ["Si", 0.6663, 0.667, 0.5475], ["Si", 0.8335, 0.0011, 0.5482], ["Si", 0.667, 0.1673, 0.5476], ["Si", 0.8324, 0.5001, 0.5475], ["Si", 0.9997, 0.8334, 0.5472], ["Si", 0.9998, 0.3338, 0.5474], ["C", 0.1667, 0.5, 0.5336], ["C", 0.3333, 0.8333, 0.5336], ["C", 0.1667, 1.0, 0.5336], ["C", 0.3333, 0.3333, 0.5336], ["C", 0.5, 0.6667, 0.5336], ["C", 0.5, 0.1667, 0.5336], ["C", 0.6667, 0.5, 0.5336], ["C", 0.8333, 0.8333, 0.5336], ["C", 0.6667, 1.0, 0.5336], ["C", 0.8333, 0.3333, 0.5336], ["C", 0.0, 0.6667, 0.5336], ["C", 0.0, 0.1667, 0.5336], ["Si", 0.1667, 0.5, 0.4919], ["Si", 0.3333, 0.8333, 0.4919], ["Si", 0.1667, 1.0, 0.4919], ["Si", 0.3333, 0.3333, 0.4919], ["Si", 0.5, 0.6667, 0.4919], ["Si", 0.5, 0.1667, 0.4919], ["Si", 0.6667, 0.5, 0.4919], ["Si", 0.8333, 0.8333, 0.4919], ["Si", 0.6667, 1.0, 0.4919], ["Si", 0.8333, 0.3333, 0.4919], ["Si", 0.0, 0.6667, 0.4919], ["Si", 0.0, 0.1667, 0.4919], ["C", 0.1667, 0.6667, 0.478], ["C", 0.3333, 0.0, 0.478], ["C", 0.1667, 0.1667, 0.478], ["C", 0.3333, 0.5, 0.478], ["C", 0.5, 0.8333, 0.478], ["C", 0.5, 0.3333, 0.478], ["C", 0.6667, 0.6667, 0.478], ["C", 0.8333, 0.0, 0.478], ["C", 0.6667, 0.1667, 0.478], ["C", 0.8333, 0.5, 0.478], ["C", 0.0, 0.8333, 0.478], ["C", 0.0, 0.3333, 0.478], ["Si", 0.1667, 0.6667, 0.4365], ["Si", 0.3333, 0.0, 0.4365], ["Si", 0.1667, 0.1667, 0.4365], ["Si", 0.3333, 0.5, 0.4365], ["Si", 0.5, 0.8333, 0.4365], ["Si", 0.5, 0.3333, 0.4365], ["Si", 0.6667, 0.6667, 0.4365], ["Si", 0.8333, 0.0, 0.4365], ["Si", 0.6667, 0.1667, 0.4365], ["Si", 0.8333, 0.5, 0.4365], ["Si", 0.0, 0.8333, 0.4365], ["Si", 0.0, 0.3333, 0.4365], ["C", 1.0, 0.5, 0.4228], ["C", 0.1667, 0.8333, 0.4228], ["C", 0.0, 0.0, 0.4228], ["C", 0.1667, 0.3333, 0.4228], ["C", 0.3333, 0.6667, 0.4228], ["C", 0.3333, 0.1667, 0.4228], ["C", 0.5, 0.5, 0.4228], ["C", 0.6667, 0.8333, 0.4228], ["C", 0.5, 1.0, 0.4228], ["C", 0.6667, 0.3333, 0.4228], ["C", 0.8333, 0.6667, 0.4228], ["C", 0.8333, 0.1667, 0.4228], ["Si", 1.0, 0.5, 0.3812], ["Si", 0.1667, 0.8333, 0.3812], ["Si", 0.0, 0.0, 0.3812], ["Si", 0.1667, 0.3333, 0.3812], ["Si", 0.3333, 0.6667, 0.3812], ["Si", 0.3333, 0.1667, 0.3812], ["Si", 0.5, 0.5, 0.3812], ["Si", 0.6667, 0.8333, 0.3812], ["Si", 0.5, 1.0, 0.3812], ["Si", 0.6667, 0.3333, 0.3812], ["Si", 0.8333, 0.6667, 0.3812], ["Si", 0.8333, 0.1667, 0.3812], ["C", 0.1667, 0.6667, 0.3673], ["C", 0.3333, 0.0, 0.3673], ["C", 0.1667, 0.1667, 0.3673], ["C", 0.3333, 0.5, 0.3673], ["C", 0.5, 0.8333, 0.3673], ["C", 0.5, 0.3333, 0.3673], ["C", 0.6667, 0.6667, 0.3673], ["C", 0.8333, 0.0, 0.3673], ["C", 0.6667, 0.1667, 0.3673], ["C", 0.8333, 0.5, 0.3673], ["C", 0.0, 0.8333, 0.3673], ["C", 0.0, 0.3333, 0.3673], ["H", 0.1667, 0.6667, 0.3438], ["H", 0.3333, 0.0, 0.3438], ["H", 0.1667, 0.1667, 0.3438], ["H", 0.3333, 0.5, 0.3438], ["H", 0.5, 0.8333, 0.3438], ["H", 0.5, 0.3333, 0.3438], ["H", 0.6667, 0.6667, 0.3438], ["H", 0.8333, 0.0, 0.3438], ["H", 0.6667, 0.1667, 0.3438], ["H", 0.8333, 0.5, 0.3438], ["H", 0.0, 0.8333, 0.3438], ["H", 0.0, 0.3333, 0.3438], ["Si", 0.995, 0.4998, 0.9994], ["Si", 0.1676, 0.8379, 0.9997], ["Si", 0.0008, 0.0038, 0.0005], ["Si", 0.1638, 0.3354, 0.9999], ["Si", 0.3342, 0.668, 0.0065], ["Si", 0.3292, 0.1657, 0.0003], ["Si", 0.5059, 0.5037, 0.9993], ["Si", 0.6711, 0.837, 0.9997], ["Si", 0.5011, 0.0006, 0.9986], ["Si", 0.6632, 0.3321, 0.0001], ["Si", 0.8332, 0.6656, 0.9995], ["Si", 0.8331, 0.1675, 0.001], ["C", 0.166, 0.668, 0.013], ["C", 0.3353, 0.0005, 0.0135], ["C", 0.1659, 0.1697, 0.0145], ["C", 0.3358, 0.5011, 0.0129], ["C", 0.5018, 0.835, 0.0136], ["C", 0.4976, 0.3337, 0.0136], ["C", 0.6689, 0.6698, 0.0136], ["C", 0.8343, 0.0016, 0.0146], ["C", 0.665, 0.1662, 0.0133], ["C", 0.8302, 0.4988, 0.0142], ["C", 0.9999, 0.8346, 0.0134], ["C", 0.9984, 0.3364, 0.0143], ["Si", 0.1661, 0.6669, 0.0557], ["Si", 0.3339, 0.0004, 0.0551], ["Si", 0.1662, 0.167, 0.0555], ["Si", 0.334, 0.4995, 0.0557], ["Si", 0.5007, 0.8341, 0.0559], ["Si", 0.4997, 0.3335, 0.0552], ["Si", 0.6677, 0.6673, 0.0551], ["Si", 0.834, 0.0002, 0.0556], ["Si", 0.6662, 0.1668, 0.0552], ["Si", 0.8324, 0.4993, 0.0553], ["Si", 0.9998, 0.8338, 0.0551], ["Si", 0.9991, 0.3335, 0.0554], ["C", 0.1667, 0.5, 0.0691], ["C", 0.3333, 0.8333, 0.0691], ["C", 0.1667, 1.0, 0.0691], ["C", 0.3333, 0.3333, 0.0691], ["C", 0.5, 0.6667, 0.0691], ["C", 0.5, 0.1667, 0.0691], ["C", 0.6667, 0.5, 0.0691], ["C", 0.8333, 0.8333, 0.0691], ["C", 0.6667, 1.0, 0.0691], ["C", 0.8333, 0.3333, 0.0691], ["C", 0.0, 0.6667, 0.0691], ["C", 0.0, 0.1667, 0.0691], ["Si", 0.1667, 0.5, 0.1107], ["Si", 0.3333, 0.8333, 0.1107], ["Si", 0.1667, 1.0, 0.1107], ["Si", 0.3333, 0.3333, 0.1107], ["Si", 0.5, 0.6667, 0.1107], ["Si", 0.5, 0.1667, 0.1107], ["Si", 0.6667, 0.5, 0.1107], ["Si", 0.8333, 0.8333, 0.1107], ["Si", 0.6667, 1.0, 0.1107], ["Si", 0.8333, 0.3333, 0.1107], ["Si", 0.0, 0.6667, 0.1107], ["Si", 0.0, 0.1667, 0.1107], ["C", 0.1667, 0.6667, 0.1246], ["C", 0.3333, 0.0, 0.1246], ["C", 0.1667, 0.1667, 0.1246], ["C", 0.3333, 0.5, 0.1246], ["C", 0.5, 0.8333, 0.1246], ["C", 0.5, 0.3333, 0.1246], ["C", 0.6667, 0.6667, 0.1246], ["C", 0.8333, 0.0, 0.1246], ["C", 0.6667, 0.1667, 0.1246], ["C", 0.8333, 0.5, 0.1246], ["C", 0.0, 0.8333, 0.1246], ["C", 0.0, 0.3333, 0.1246], ["Si", 0.1667, 0.6667, 0.1661], ["Si", 0.3333, 0.0, 0.1661], ["Si", 0.1667, 0.1667, 0.1661], ["Si", 0.3333, 0.5, 0.1661], ["Si", 0.5, 0.8333, 0.1661], ["Si", 0.5, 0.3333, 0.1661], ["Si", 0.6667, 0.6667, 0.1661], ["Si", 0.8333, 0.0, 0.1661], ["Si", 0.6667, 0.1667, 0.1661], ["Si", 0.8333, 0.5, 0.1661], ["Si", 0.0, 0.8333, 0.1661], ["Si", 0.0, 0.3333, 0.1661], ["C", 1.0, 0.5, 0.1798], ["C", 0.1667, 0.8333, 0.1798], ["C", 0.0, 0.0, 0.1798], ["C", 0.1667, 0.3333, 0.1798], ["C", 0.3333, 0.6667, 0.1798], ["C", 0.3333, 0.1667, 0.1798], ["C", 0.5, 0.5, 0.1798], ["C", 0.6667, 0.8333, 0.1798], ["C", 0.5, 1.0, 0.1798], ["C", 0.6667, 0.3333, 0.1798], ["C", 0.8333, 0.6667, 0.1798], ["C", 0.8333, 0.1667, 0.1798], ["Si", 1.0, 0.5, 0.2215], ["Si", 0.1667, 0.8333, 0.2215], ["Si", 0.0, 0.0, 0.2215], ["Si", 0.1667, 0.3333, 0.2215], ["Si", 0.3333, 0.6667, 0.2215], ["Si", 0.3333, 0.1667, 0.2215], ["Si", 0.5, 0.5, 0.2215], ["Si", 0.6667, 0.8333, 0.2215], ["Si", 0.5, 1.0, 0.2215], ["Si", 0.6667, 0.3333, 0.2215], ["Si", 0.8333, 0.6667, 0.2215], ["Si", 0.8333, 0.1667, 0.2215], ["C", 0.1667, 0.6667, 0.2354], ["C", 0.3333, 0.0, 0.2354], ["C", 0.1667, 0.1667, 0.2354], ["C", 0.3333, 0.5, 0.2354], ["C", 0.5, 0.8333, 0.2354], ["C", 0.5, 0.3333, 0.2354], ["C", 0.6667, 0.6667, 0.2354], ["C", 0.8333, 0.0, 0.2354], ["C", 0.6667, 0.1667, 0.2354], ["C", 0.8333, 0.5, 0.2354], ["C", 0.0, 0.8333, 0.2354], ["C", 0.0, 0.3333, 0.2354], ["H", 0.1667, 0.6667, 0.2589], ["H", 0.3333, 0.0, 0.2589], ["H", 0.1667, 0.1667, 0.2589], ["H", 0.3333, 0.5, 0.2589], ["H", 0.5, 0.8333, 0.2589], ["H", 0.5, 0.3333, 0.2589], ["H", 0.6667, 0.6667, 0.2589], ["H", 0.8333, 0.0, 0.2589], ["H", 0.6667, 0.1667, 0.2589], ["H", 0.8333, 0.5, 0.2589], ["H", 0.0, 0.8333, 0.2589], ["H", 0.0, 0.3333, 0.2589], ["N", 0.1028, 0.4986, 0.6891], ["O", 0.8812, 0.2861, 0.8032], ["Ta", 0.7064, 0.2474, 0.8254], ["Ta", 0.4986, 0.1634, 0.6577], ["O", 0.3898, 0.383, 0.8546], ["Ta", 0.0493, 0.7634, 0.7855], ["O", 0.3071, 0.1419, 0.9651], ["O", 0.124, 0.9383, 0.8075], ["N", 0.6538, 0.3943, 0.752], ["O", 0.8659, 0.722, 0.8012], ["O", 0.427, 0.6325, 0.695], ["O", 0.3029, 0.8268, 0.6988], ["O", 0.258, 0.4042, 0.9046], ["N", 0.6584, 0.3187, 0.6416], ["Ta", 0.9204, 0.3643, 0.6713], ["O", 0.6487, 0.3288, 0.9639], ["O", 0.6547, 0.8272, 0.6394], ["N", 0.5591, 0.5656, 0.8032], ["O", 0.2562, 0.3035, 0.7014], ["O", 0.8974, 0.1908, 0.6923], ["Ta", 0.8066, 0.5656, 0.7202], ["Ta", 0.0038, 0.1942, 0.9422], ["O", 0.9904, 0.5172, 0.9643], ["Ta", 0.542, 0.9391, 0.7769], ["Ta", 0.6274, 0.45, 0.9361], ["O", 0.0985, 0.3141, 0.7562], ["N", 0.7965, 0.524, 0.9128], ["O", 0.9202, 0.6154, 0.7562], ["Ta", 0.3948, 0.023, 0.8751], ["N", 0.488, 0.0313, 0.7449], ["Ta", 0.28, 0.5892, 0.9054], ["O", 0.7278, 0.4279, 0.8163], ["O", 0.3196, 0.6746, 0.6387], ["O", 0.8377, 0.1599, 0.9652], ["O", 0.9818, 0.4956, 0.6379], ["Ta", 0.2571, 0.2947, 0.7445], ["Ta", 0.8463, 0.0118, 0.7083], ["O", 0.2759, 0.1294, 0.7422], ["O", 0.4207, 0.4799, 0.7438], ["O", 0.7869, 0.1587, 0.8543], ["Ta", 0.6712, 0.6759, 0.659], ["O", 0.0964, 0.2109, 0.8618], ["Ta", 0.9164, 0.1775, 0.7752], ["Ta", 0.7065, 0.5482, 0.786], ["O", 0.9571, 0.7006, 0.6963], ["N", 0.7911, 0.3904, 0.7012], ["Ta", 0.2897, 0.2553, 0.8872], ["O", 0.6538, 0.8825, 0.7164], ["Ta", 0.548, 0.6738, 0.7312], ["O", 0.9464, 0.0447, 0.7426], ["O", 0.1799, 0.847, 0.7529], ["O", 0.5885, 0.1323, 0.7971], ["Ta", 0.651, 0.2426, 0.7316], ["Ta", 0.9694, 0.6351, 0.9326], ["Ta", 0.1713, 0.0017, 0.9359], ["O", 0.1159, 0.6067, 0.9122], ["Ta", 0.8897, 0.1066, 0.8782], ["N", 0.4987, 0.5089, 0.6419], ["Ta", 0.0313, 0.8601, 0.6663], ["O", 0.7121, 0.6712, 0.7489], ["O", 0.8301, 0.6503, 0.9638], ["O", 0.5122, 0.9891, 0.963], ["O", 0.5013, 0.9709, 0.9], ["O", 0.0084, 0.019, 0.9641], ["O", 0.3451, 0.6573, 0.868], ["N", 0.4331, 0.8508, 0.8117], ["N", 0.3412, 0.1872, 0.6416], ["O", 0.474, 0.7489, 0.7585], ["O", 0.0345, 0.8253, 0.9171], ["Ta", 0.3067, 0.9802, 0.7252], ["O", 0.2544, 0.1034, 0.8553], ["O", 0.9587, 0.26, 0.9068], ["O", 0.2988, 0.2912, 0.7886], ["O", 0.4907, 0.1703, 0.6994], ["O", 0.5265, 0.5108, 0.9638], ["O", 0.1602, 0.8418, 0.9639], ["O", 0.4781, 0.3588, 0.9094], ["O", 0.1052, 0.1218, 0.9146], ["O", 0.8631, 0.8792, 0.6837], ["O", 0.7931, 0.2016, 0.746], ["O", 0.491, 0.0021, 0.6384], ["O", 0.2629, 0.5306, 0.8164], ["Ta", 0.2769, 0.6605, 0.6794], ["Ta", 0.0737, 0.0465, 0.834], ["N", 0.8319, 0.6837, 0.6407], ["O", 0.1489, 0.825, 0.6389], ["O", 0.6735, 0.8556, 0.9645], ["N", 0.1747, 0.3401, 0.6401], ["Ta", 0.2813, 0.7115, 0.8318], ["Ta", 0.3188, 0.3425, 0.6615], ["Ta", 0.3733, 0.4392, 0.8161], ["O", 0.105, 0.6627, 0.8099], ["O", 0.6565, 0.5981, 0.6982], ["O", 0.5496, 0.1782, 0.8549], ["N", 0.1497, 0.3394, 0.9631], ["Ta", 0.5793, 0.9052, 0.9327], ["O", 0.2584, 0.844, 0.859], ["O", 0.0208, 0.9935, 0.6385], ["O", 0.8485, 0.2055, 0.6396], ["O", 0.7596, 0.9797, 0.9083], ["O", 0.7349, 0.9915, 0.7836], ["O", 0.1774, 0.9827, 0.6915], ["N", 0.3195, 0.0851, 0.9069], ["N", 0.4297, 0.7126, 0.9309], ["O", 0.0146, 0.1249, 0.8045], ["O", 0.9079, 0.948, 0.857]]}, "structure_after_r2scan": {"lattice_angstrom": [[9.228, 5.328, 0.0], [-9.228, 5.328, 0.0], [0.0, 0.0, 45.473]], "sites_fractional": [["Si", 0.9974, 0.4987, 0.6025], ["Si", 0.1642, 0.8306, 0.6017], ["Si", 0.0031, 0.9979, 0.6034], ["Si", 0.1622, 0.333, 0.602], ["Si", 0.3317, 0.6671, 0.602], ["Si", 0.331, 0.1697, 0.602], ["Si", 0.4979, 0.4992, 0.6023], ["Si", 0.6663, 0.8341, 0.6037], ["Si", 0.4994, 0.9995, 0.6015], ["Si", 0.6644, 0.3314, 0.6032], ["Si", 0.8341, 0.6682, 0.6029], ["Si", 0.8357, 0.1729, 0.6042], ["C", 0.1654, 0.6655, 0.5887], ["C", 0.3316, 0.0007, 0.5891], ["C", 0.1646, 0.1667, 0.5886], ["C", 0.3319, 0.5004, 0.5889], ["C", 0.5001, 0.8334, 0.5892], ["C", 0.4994, 0.3342, 0.5884], ["C", 0.6656, 0.6672, 0.5891], ["C", 0.8347, 0.0017, 0.5913], ["C", 0.6667, 0.1659, 0.5888], ["C", 0.8313, 0.4998, 0.5895], ["C", 0.9995, 0.8323, 0.5881], ["C", 0.999, 0.3347, 0.5881], ["Si", 0.166, 0.666, 0.5472], ["Si", 0.3328, 0.0004, 0.5473], ["Si", 0.1661, 0.1664, 0.5473], ["Si", 0.3331, 0.5001, 0.5473], ["Si", 0.5004, 0.8333, 0.5474], ["Si", 0.5, 0.3335, 0.5473], ["Si", 0.6664, 0.6666, 0.5475], ["Si", 0.8336, 0.0004, 0.5483], ["Si", 0.6671, 0.1667, 0.5475], ["Si", 0.8326, 0.4998, 0.5477], ["Si", 0.9996, 0.8329, 0.5471], ["Si", 0.9997, 0.3334, 0.5472], ["C", 0.1667, 0.5, 0.5336], ["C", 0.3333, 0.8333, 0.5336], ["C", 0.1667, 1.0, 0.5336], ["C", 0.3333, 0.3333, 0.5336], ["C", 0.5, 0.6667, 0.5336], ["C", 0.5, 0.1667, 0.5336], ["C", 0.6667, 0.5, 0.5336], ["C", 0.8333, 0.8333, 0.5336], ["C", 0.6667, 1.0, 0.5336], ["C", 0.8333, 0.3333, 0.5336], ["C", 0.0, 0.6667, 0.5336], ["C", 0.0, 0.1667, 0.5336], ["Si", 0.1667, 0.5, 0.4919], ["Si", 0.3333, 0.8333, 0.4919], ["Si", 0.1667, 1.0, 0.4919], ["Si", 0.3333, 0.3333, 0.4919], ["Si", 0.5, 0.6667, 0.4919], ["Si", 0.5, 0.1667, 0.4919], ["Si", 0.6667, 0.5, 0.4919], ["Si", 0.8333, 0.8333, 0.4919], ["Si", 0.6667, 1.0, 0.4919], ["Si", 0.8333, 0.3333, 0.4919], ["Si", 0.0, 0.6667, 0.4919], ["Si", 0.0, 0.1667, 0.4919], ["C", 0.1667, 0.6667, 0.478], ["C", 0.3333, 0.0, 0.478], ["C", 0.1667, 0.1667, 0.478], ["C", 0.3333, 0.5, 0.478], ["C", 0.5, 0.8333, 0.478], ["C", 0.5, 0.3333, 0.478], ["C", 0.6667, 0.6667, 0.478], ["C", 0.8333, 0.0, 0.478], ["C", 0.6667, 0.1667, 0.478], ["C", 0.8333, 0.5, 0.478], ["C", 0.0, 0.8333, 0.478], ["C", 0.0, 0.3333, 0.478], ["Si", 0.1667, 0.6667, 0.4365], ["Si", 0.3333, 0.0, 0.4365], ["Si", 0.1667, 0.1667, 0.4365], ["Si", 0.3333, 0.5, 0.4365], ["Si", 0.5, 0.8333, 0.4365], ["Si", 0.5, 0.3333, 0.4365], ["Si", 0.6667, 0.6667, 0.4365], ["Si", 0.8333, 0.0, 0.4365], ["Si", 0.6667, 0.1667, 0.4365], ["Si", 0.8333, 0.5, 0.4365], ["Si", 0.0, 0.8333, 0.4365], ["Si", 0.0, 0.3333, 0.4365], ["C", 1.0, 0.5, 0.4228], ["C", 0.1667, 0.8333, 0.4228], ["C", 0.0, 0.0, 0.4228], ["C", 0.1667, 0.3333, 0.4228], ["C", 0.3333, 0.6667, 0.4228], ["C", 0.3333, 0.1667, 0.4228], ["C", 0.5, 0.5, 0.4228], ["C", 0.6667, 0.8333, 0.4228], ["C", 0.5, 1.0, 0.4228], ["C", 0.6667, 0.3333, 0.4228], ["C", 0.8333, 0.6667, 0.4228], ["C", 0.8333, 0.1667, 0.4228], ["Si", 1.0, 0.5, 0.3812], ["Si", 0.1667, 0.8333, 0.3812], ["Si", 0.0, 0.0, 0.3812], ["Si", 0.1667, 0.3333, 0.3812], ["Si", 0.3333, 0.6667, 0.3812], ["Si", 0.3333, 0.1667, 0.3812], ["Si", 0.5, 0.5, 0.3812], ["Si", 0.6667, 0.8333, 0.3812], ["Si", 0.5, 1.0, 0.3812], ["Si", 0.6667, 0.3333, 0.3812], ["Si", 0.8333, 0.6667, 0.3812], ["Si", 0.8333, 0.1667, 0.3812], ["C", 0.1667, 0.6667, 0.3673], ["C", 0.3333, 0.0, 0.3673], ["C", 0.1667, 0.1667, 0.3673], ["C", 0.3333, 0.5, 0.3673], ["C", 0.5, 0.8333, 0.3673], ["C", 0.5, 0.3333, 0.3673], ["C", 0.6667, 0.6667, 0.3673], ["C", 0.8333, 0.0, 0.3673], ["C", 0.6667, 0.1667, 0.3673], ["C", 0.8333, 0.5, 0.3673], ["C", 0.0, 0.8333, 0.3673], ["C", 0.0, 0.3333, 0.3673], ["H", 0.1667, 0.6667, 0.3438], ["H", 0.3333, 0.0, 0.3438], ["H", 0.1667, 0.1667, 0.3438], ["H", 0.3333, 0.5, 0.3438], ["H", 0.5, 0.8333, 0.3438], ["H", 0.5, 0.3333, 0.3438], ["H", 0.6667, 0.6667, 0.3438], ["H", 0.8333, 0.0, 0.3438], ["H", 0.6667, 0.1667, 0.3438], ["H", 0.8333, 0.5, 0.3438], ["H", 0.0, 0.8333, 0.3438], ["H", 0.0, 0.3333, 0.3438], ["Si", 0.9968, 0.4983, 0.9997], ["Si", 0.1688, 0.8354, 0.9997], ["Si", 0.0015, 0.0015, 0.0003], ["Si", 0.1644, 0.3331, 0.9995], ["Si", 0.3349, 0.6663, 0.0063], ["Si", 0.3303, 0.1636, 0.0002], ["Si", 0.5063, 0.5017, 0.9989], ["Si", 0.6722, 0.8342, 0.0], ["Si", 0.5021, 0.9982, 0.9985], ["Si", 0.6645, 0.3301, 0.0002], ["Si", 0.8331, 0.6629, 0.999], ["Si", 0.8341, 0.1657, 0.0006], ["C", 0.1671, 0.6666, 0.0133], ["C", 0.3364, 0.9988, 0.0134], ["C", 0.167, 0.1678, 0.0144], ["C", 0.3361, 0.4994, 0.0127], ["C", 0.5024, 0.8329, 0.0137], ["C", 0.4984, 0.3318, 0.0134], ["C", 0.6696, 0.6674, 0.0135], ["C", 0.8353, 0.0003, 0.0145], ["C", 0.6662, 0.1645, 0.0132], ["C", 0.8313, 0.4974, 0.0141], ["C", 0.0002, 0.8323, 0.013], ["C", 0.9993, 0.3345, 0.0141], ["Si", 0.1663, 0.6667, 0.0558], ["Si", 0.3342, 0.0001, 0.055], ["Si", 0.1662, 0.1667, 0.0553], ["Si", 0.334, 0.4993, 0.0556], ["Si", 0.5006, 0.8337, 0.0559], ["Si", 0.4998, 0.3331, 0.055], ["Si", 0.6678, 0.6668, 0.055], ["Si", 0.8342, 1.0, 0.0555], ["Si", 0.6663, 0.1665, 0.055], ["Si", 0.8324, 0.499, 0.0552], ["Si", 0.9996, 0.8333, 0.0549], ["Si", 0.9991, 0.333, 0.0552], ["C", 0.1667, 0.5, 0.0691], ["C", 0.3333, 0.8333, 0.0691], ["C", 0.1667, 1.0, 0.0691], ["C", 0.3333, 0.3333, 0.0691], ["C", 0.5, 0.6667, 0.0691], ["C", 0.5, 0.1667, 0.0691], ["C", 0.6667, 0.5, 0.0691], ["C", 0.8333, 0.8333, 0.0691], ["C", 0.6667, 1.0, 0.0691], ["C", 0.8333, 0.3333, 0.0691], ["C", 0.0, 0.6667, 0.0691], ["C", 0.0, 0.1667, 0.0691], ["Si", 0.1667, 0.5, 0.1107], ["Si", 0.3333, 0.8333, 0.1107], ["Si", 0.1667, 1.0, 0.1107], ["Si", 0.3333, 0.3333, 0.1107], ["Si", 0.5, 0.6667, 0.1107], ["Si", 0.5, 0.1667, 0.1107], ["Si", 0.6667, 0.5, 0.1107], ["Si", 0.8333, 0.8333, 0.1107], ["Si", 0.6667, 1.0, 0.1107], ["Si", 0.8333, 0.3333, 0.1107], ["Si", 0.0, 0.6667, 0.1107], ["Si", 0.0, 0.1667, 0.1107], ["C", 0.1667, 0.6667, 0.1246], ["C", 0.3333, 0.0, 0.1246], ["C", 0.1667, 0.1667, 0.1246], ["C", 0.3333, 0.5, 0.1246], ["C", 0.5, 0.8333, 0.1246], ["C", 0.5, 0.3333, 0.1246], ["C", 0.6667, 0.6667, 0.1246], ["C", 0.8333, 0.0, 0.1246], ["C", 0.6667, 0.1667, 0.1246], ["C", 0.8333, 0.5, 0.1246], ["C", 0.0, 0.8333, 0.1246], ["C", 0.0, 0.3333, 0.1246], ["Si", 0.1667, 0.6667, 0.1661], ["Si", 0.3333, 0.0, 0.1661], ["Si", 0.1667, 0.1667, 0.1661], ["Si", 0.3333, 0.5, 0.1661], ["Si", 0.5, 0.8333, 0.1661], ["Si", 0.5, 0.3333, 0.1661], ["Si", 0.6667, 0.6667, 0.1661], ["Si", 0.8333, 0.0, 0.1661], ["Si", 0.6667, 0.1667, 0.1661], ["Si", 0.8333, 0.5, 0.1661], ["Si", 0.0, 0.8333, 0.1661], ["Si", 0.0, 0.3333, 0.1661], ["C", 1.0, 0.5, 0.1798], ["C", 0.1667, 0.8333, 0.1798], ["C", 0.0, 0.0, 0.1798], ["C", 0.1667, 0.3333, 0.1798], ["C", 0.3333, 0.6667, 0.1798], ["C", 0.3333, 0.1667, 0.1798], ["C", 0.5, 0.5, 0.1798], ["C", 0.6667, 0.8333, 0.1798], ["C", 0.5, 1.0, 0.1798], ["C", 0.6667, 0.3333, 0.1798], ["C", 0.8333, 0.6667, 0.1798], ["C", 0.8333, 0.1667, 0.1798], ["Si", 1.0, 0.5, 0.2215], ["Si", 0.1667, 0.8333, 0.2215], ["Si", 0.0, 0.0, 0.2215], ["Si", 0.1667, 0.3333, 0.2215], ["Si", 0.3333, 0.6667, 0.2215], ["Si", 0.3333, 0.1667, 0.2215], ["Si", 0.5, 0.5, 0.2215], ["Si", 0.6667, 0.8333, 0.2215], ["Si", 0.5, 1.0, 0.2215], ["Si", 0.6667, 0.3333, 0.2215], ["Si", 0.8333, 0.6667, 0.2215], ["Si", 0.8333, 0.1667, 0.2215], ["C", 0.1667, 0.6667, 0.2354], ["C", 0.3333, 0.0, 0.2354], ["C", 0.1667, 0.1667, 0.2354], ["C", 0.3333, 0.5, 0.2354], ["C", 0.5, 0.8333, 0.2354], ["C", 0.5, 0.3333, 0.2354], ["C", 0.6667, 0.6667, 0.2354], ["C", 0.8333, 0.0, 0.2354], ["C", 0.6667, 0.1667, 0.2354], ["C", 0.8333, 0.5, 0.2354], ["C", 0.0, 0.8333, 0.2354], ["C", 0.0, 0.3333, 0.2354], ["H", 0.1667, 0.6667, 0.2589], ["H", 0.3333, 0.0, 0.2589], ["H", 0.1667, 0.1667, 0.2589], ["H", 0.3333, 0.5, 0.2589], ["H", 0.5, 0.8333, 0.2589], ["H", 0.5, 0.3333, 0.2589], ["H", 0.6667, 0.6667, 0.2589], ["H", 0.8333, 0.0, 0.2589], ["H", 0.6667, 0.1667, 0.2589], ["H", 0.8333, 0.5, 0.2589], ["H", 0.0, 0.8333, 0.2589], ["H", 0.0, 0.3333, 0.2589], ["N", 0.1487, 0.4954, 0.6877], ["O", 0.9046, 0.2903, 0.8033], ["Ta", 0.7196, 0.231, 0.8254], ["Ta", 0.4917, 0.1558, 0.658], ["O", 0.4053, 0.3683, 0.8542], ["Ta", 0.0754, 0.7561, 0.7847], ["O", 0.3094, 0.1396, 0.965], ["O", 0.1369, 0.9271, 0.8076], ["N", 0.6909, 0.3798, 0.7509], ["O", 0.8875, 0.7013, 0.8004], ["O", 0.4748, 0.6403, 0.6927], ["O", 0.331, 0.8229, 0.6996], ["O", 0.2741, 0.4002, 0.9046], ["N", 0.6426, 0.3083, 0.6406], ["Ta", 0.9626, 0.3586, 0.6698], ["O", 0.6542, 0.3255, 0.9638], ["O", 0.6576, 0.8186, 0.6402], ["N", 0.5778, 0.5487, 0.8006], ["O", 0.2573, 0.285, 0.7007], ["O", 0.9325, 0.1798, 0.6895], ["Ta", 0.839, 0.5587, 0.7184], ["Ta", 0.0056, 0.1864, 0.9421], ["O", 0.9962, 0.5149, 0.9645], ["Ta", 0.5789, 0.9262, 0.7751], ["Ta", 0.641, 0.4541, 0.9372], ["O", 0.1286, 0.3345, 0.7598], ["N", 0.8078, 0.5155, 0.9131], ["O", 0.956, 0.6139, 0.7537], ["Ta", 0.4071, 0.0163, 0.8747], ["N", 0.525, 0.0206, 0.7434], ["Ta", 0.2897, 0.5832, 0.9053], ["O", 0.7381, 0.4095, 0.8159], ["O", 0.3318, 0.6743, 0.6381], ["O", 0.839, 0.1569, 0.9646], ["O", 0.9913, 0.4915, 0.6384], ["Ta", 0.2626, 0.2759, 0.7436], ["Ta", 0.8865, 0.0238, 0.7136], ["O", 0.3176, 0.1334, 0.7406], ["O", 0.4345, 0.4614, 0.7401], ["O", 0.8007, 0.1411, 0.8531], ["Ta", 0.6664, 0.6599, 0.6591], ["O", 0.1095, 0.1997, 0.8623], ["Ta", 0.9528, 0.1898, 0.7771], ["Ta", 0.7287, 0.5315, 0.7851], ["O", 0.9837, 0.6933, 0.6938], ["N", 0.8292, 0.3822, 0.6996], ["Ta", 0.3058, 0.252, 0.8878], ["O", 0.6958, 0.8736, 0.7213], ["Ta", 0.5752, 0.6586, 0.7314], ["O", 0.0316, 0.082, 0.7423], ["O", 0.2131, 0.8515, 0.7536], ["O", 0.6159, 0.1163, 0.7959], ["Ta", 0.6894, 0.2331, 0.7292], ["Ta", 0.9809, 0.6325, 0.9325], ["Ta", 0.1792, 0.997, 0.9358], ["O", 0.1261, 0.6038, 0.9118], ["Ta", 0.9031, 0.0936, 0.8782], ["N", 0.4941, 0.4988, 0.6413], ["Ta", 0.0524, 0.8638, 0.6671], ["O", 0.7385, 0.651, 0.7481], ["O", 0.8283, 0.6437, 0.963], ["O", 0.5135, 0.9832, 0.9629], ["O", 0.5187, 0.9729, 0.9002], ["O", 0.0089, 0.0138, 0.9638], ["O", 0.3604, 0.6472, 0.8682], ["N", 0.4689, 0.8407, 0.8104], ["N", 0.3364, 0.1864, 0.641], ["O", 0.4962, 0.7307, 0.7584], ["O", 0.04, 0.8209, 0.9165], ["Ta", 0.3417, 0.9791, 0.7254], ["O", 0.2681, 0.0917, 0.856], ["O", 0.9703, 0.2527, 0.9058], ["O", 0.3169, 0.2787, 0.7872], ["O", 0.523, 0.1663, 0.6997], ["O", 0.5263, 0.5067, 0.9635], ["O", 0.1635, 0.8353, 0.9638], ["O", 0.4923, 0.3545, 0.9101], ["O", 0.1168, 0.1193, 0.9149], ["O", 0.9107, 0.8975, 0.6892], ["O", 0.8309, 0.1787, 0.7421], ["O", 0.4877, 0.999, 0.6381], ["O", 0.2926, 0.5239, 0.8155], ["Ta", 0.3163, 0.6651, 0.6791], ["Ta", 0.0889, 0.0339, 0.8348], ["N", 0.832, 0.6818, 0.6408], ["O", 0.1543, 0.8205, 0.6378], ["O", 0.678, 0.8491, 0.9648], ["N", 0.1601, 0.3302, 0.64], ["Ta", 0.3128, 0.7058, 0.8304], ["Ta", 0.3098, 0.3349, 0.6607], ["Ta", 0.3936, 0.4242, 0.815], ["O", 0.1388, 0.6588, 0.808], ["O", 0.6866, 0.5904, 0.6975], ["O", 0.5599, 0.1654, 0.8533], ["N", 0.1509, 0.3339, 0.9625], ["Ta", 0.5893, 0.9042, 0.9333], ["O", 0.2845, 0.8389, 0.8571], ["O", 0.0267, 0.9867, 0.6386], ["O", 0.8474, 0.2026, 0.6393], ["O", 0.7743, 0.9743, 0.9095], ["O", 0.774, 0.9873, 0.7815], ["O", 0.217, 0.9811, 0.6894], ["N", 0.3283, 0.0763, 0.9073], ["N", 0.441, 0.7123, 0.9298], ["O", 0.0396, 0.1239, 0.8057], ["O", 0.9204, 0.9358, 0.8572]]}, "definitions": "The barrier for holes is the channel's valence edge less the insulator's, and that for electrons is the insulator's conduction edge less the channel's. By our own rule, the glass's valence edge passes over one filled level for every 20 anions, which in oxides usually puts it 0.2 to 0.7 eV under the highest, and with nitrogen can put it further. Its conduction edge passes over up to as many empty levels that are spread over fewer than ten atoms.", "run_times": ["r²SCAN and HSE06 on the channel's crystal (8 atoms): 8 s on 16 vCPUs (Intel Xeon).", "melt, quench and vibrations of the glass with PET-MAD, 6 runs (98 atoms): 875 to 1,927 s each on 4 vCPUs (AMD EPYC, Intel Xeon).", "r²SCAN relaxation of the glass in the DFT code, 6 runs (98 atoms): 231 to 606 s each on 16 vCPUs (AMD EPYC, Intel Xeon).", "levels of the glass in the DFT code, once with HSE06 and twice with dielectric-dependent PBE0, 6 runs (98 atoms): 158 to 317 s each on 16 vCPUs (AMD EPYC).", "melt and quench of the insulator on the channel with PET-MAD, 10 runs (274 atoms): 662 to 1,821 s each on 16 vCPUs (AMD EPYC, Intel Xeon).", "r²SCAN relaxation of the stack in the DFT code, 10 runs (370 atoms): 206 to 547 s each on 16 vCPUs (AMD EPYC, Intel Xeon)."]}